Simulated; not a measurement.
{"formula": "VCrGaC", "space_group": "P-3m1", "property": "relaxed structure and formation energy", "method": {"name": "r²SCAN", "program": "dft", "known_error": "On magnetic metals in our tests, it missed measured formation enthalpies by 0.08 eV per atom and volumes by 2% on average. Its competing phases and elements may have used any of our builds. Put on one zero, their energies agreed within 0.13 meV per atom in nine of ten, but about one magnetic run in fifty ended in another state."}, "notes": ["A learned potential took the relaxation's first steps, and DFT finished it. No distortion of lower symmetry was looked for, except any that an order of spins or orbitals brings, so the crystal may be unstable against one.", "The hull is built from a list of measured and predicted phases of these elements, in the same method. Most of those were relaxed by a learned potential and then loosely by DFT, which in a few left the potential's cell as it was.", "In our tests the cohesive energies of 22 transition metals missed by 0.4 eV per atom on average, and a compound carries its elements' errors in proportion.", "The states at the Fermi level are averaged over about 0.1 eV.", "A label such as C1 counts that element's sites, in the structure's order.", "The formation energy is relative to bcc V, antiferromagnetic bcc Cr, α-Ga and graphite.", "Our list of phases has no other structure of this formula, so none was compared.", "r²SCAN puts the magnetic metals Cr, Fe and Co too low in energy beside many of their compounds, so one that has been made can seem unstable, most of all where that element is among its competing phases. In our tests, the formation energies of CoSb, Co₂P, Zr₂Co, HfCo₂, FeGe, FeSi and Cr₃Si lay about 0.1 to 0.2 eV per atom above measured ones, but those of Pt's alloys with Cr or Fe (CrPt₃, FePt, FePt₃ and Fe₃Pt) lay about as far below.", "r²SCAN can give a metal moments that are too large, or that the real one lacks, and can choose the wrong order."], "caution": "Some of these results are doubtful; see the notes after them.", "structure": {"cell": {"a": 2.898, "c": 12.884}, "sites": [["V", "2d", "1/3", "2/3", 0.0862], ["Cr", "2d", "1/3", "2/3", 0.4126], ["Ga", "2d", "1/3", "2/3", 0.7498], ["C", "1a", 0, 0, 0], ["C", "1b", 0, 0, 0.5]], "relaxed_in": "r²SCAN", "before_relaxation": {"source": "a calculated one from the Open Quantum Materials Database", "space_group": "P-3m1", "cell": {"a": 2.902, "c": 12.644}, "sites": [["V", "2d", "1/3", "2/3", 0.0878], ["Cr", "2d", "1/3", "2/3", 0.4174], ["Ga", "2d", "1/3", "2/3", 0.7442], ["C", "1a", 0, 0, 0], ["C", "1b", 0, 0, 0.5]]}}, "values": {"formation_energy_eV_per_atom": -0.334, "energy_above_hull_meV_per_atom": 32, "cohesive_energy_eV_per_atom": 4.99, "band_gap_eV": 0.0, "states_at_fermi_level_per_eV_per_atom": 0.51, "unenhanced_sommerfeld_coefficient_mJ_per_K2_per_mol_of_atoms": 1.2, "density_g_per_cm3": 6.55, "volume_Å3_per_atom": 11.71, "magnetic_order": "antiferromagnetic", "kind_of_order_is_decided_in_this_method": true, "net_moment_μB_per_formula_unit": 0.0, "dimensions_of_bonding": 3, "is_polar": false, "nearest_neighbours_Å": {"V–C": 2.01, "Cr–C": 2.02, "Cr–Ga": 2.68}, "neighbours": {"V": "3 C at 2.01 Å, 3 Ga at 2.69 Å and 9 V (3 at 2.78 and 6 at 2.90 Å)", "Cr": "3 C at 2.02 Å, 3 Ga at 2.68 Å and 9 Cr (3 at 2.81 and 6 at 2.90 Å)", "Ga": "3 Cr at 2.68 Å, 3 V at 2.69 Å and 6 Ga at 2.90 Å [anticuboctahedron]", "C1": "6 V at 2.01 Å [CV₆ octahedron]", "C2": "6 Cr at 2.02 Å [CCr₆ octahedron]"}, "lowest_mixture_of_other_formulas": [{"formula": "V6C5", "space_group": "P3_112", "share_of_atoms": 0.458, "formation_energy_eV_per_atom": -0.662, "structure_is_from": "the Materials Project"}, {"formula": "CrGa", "space_group": "P4/mmm", "share_of_atoms": 0.306, "formation_energy_eV_per_atom": -0.126, "structure_is_by_analogy": true}, {"formula": "Cr2GaC", "space_group": "P6_3/mmc", "share_of_atoms": 0.167, "formation_energy_eV_per_atom": -0.105, "structure_is_from": "the Materials Project"}, {"formula": "CrGa4", "space_group": "Im-3m", "share_of_atoms": 0.069, "formation_energy_eV_per_atom": -0.105, "structure_is_from": "the Materials Project"}], "energy_above_that_mixture_meV_per_atom": 32}, "notes_on_the_results": {"notes": ["Through its 3 C, V shares edges with 3 V, and corners with 9 V (V–C–V 92 to 180°). Through its 3 C, Cr shares edges with 3 Cr, and corners with 9 Cr (Cr–C–Cr 92 to 180°). That count leaves out Ga.", "In its magnetic order, a distortion strains the crystal by up to 0.4% and shifts atoms by up to 0.05 Å, which is averaged out in the structure that is given."]}, "run_times": {"relaxation_and_ground_state": ["The learned potential PET-OMat, first guess at the structure, which DFT may not use (8 atoms): 10 s on 4 vCPUs (AMD EPYC).", "r²SCAN single point, 12 runs (8 atoms): from 9 s (128 k-points, spin-polarised) to 35 s (972 k-points, spin-polarised) on 4 vCPUs (AMD EPYC), summing to 4.1 min.", "r²SCAN single point, 17 runs (spin-polarised): from 9 s (16 atoms, 392 k-points, light settings) to 51 s (32 atoms, 192 k-points, light settings) on 16 vCPUs (AMD EPYC), summing to 7.9 min.", "r²SCAN relaxation, 6 runs (spin-polarised): from 9 s (8 atoms, 441 k-points, 5 steps) to 83 s (32 atoms, 120 k-points, 6 steps) on 16 vCPUs (AMD EPYC), summing to 2.9 min.", "r²SCAN relaxation (8 atoms, 441 k-points, 6 steps): 18 s on 4 vCPUs (AMD EPYC).", "r²SCAN single point with band energies (32 atoms, 240 k-points, bands at 189 k-points, spin-polarised): 2.5 min on 16 vCPUs (AMD EPYC).", "Together these used 3.9 vCPU-hours."]}}